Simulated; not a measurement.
{"formula": "ScMgCu2", "space_group": "Fm-3m", "property": "relaxed structure and formation energy", "method": {"name": "r²SCAN", "program": "our DFT code", "known_error": "On alloys and other crystals with few anions or none in our tests, it missed measured formation enthalpies by 0.05 eV per atom and volumes by 1.5% on average. Its competing phases and elements may have used one too. Put on one zero, their energies agreed within 0.13 meV per atom in nine of ten, but about one magnetic run in fifty ended in another state."}, "notes": ["A learned potential took the relaxation's first steps, and DFT finished it. No distortion of lower symmetry was looked for, except any that an order of spins or orbitals brings, so the crystal may be unstable against one.", "The hull is built from a list of measured and predicted phases of these elements, in the same method. Most of those were relaxed by a learned potential and then loosely by DFT, which in a few left the potential's cell as it was.", "In our tests the cohesive energies of 22 transition metals missed by 0.4 eV per atom on average, and a compound carries its elements' errors in proportion.", "The states at the Fermi level are averaged over about 0.1 eV.", "The formation energy is relative to hcp Sc (ferromagnetic in r²SCAN, unlike the real metal; the moments lower it by about 40 meV per atom), hcp Mg and fcc Cu.", "Our list of phases has no other structure of this formula, so none was compared."], "structure": {"cell": {"a": 6.348}, "sites": [["Sc", "4a", 0, 0, 0], ["Mg", "4b", 0.5, 0.5, 0.5], ["Cu", "8c", 0.25, 0.25, 0.25]], "relaxed_in": "r²SCAN", "before_relaxation": {"source": "a calculated one from the Open Quantum Materials Database", "space_group": "Fm-3m", "cell": {"a": 6.383}, "sites": [["Sc", "4a", 0, 0, 0], ["Mg", "4b", 0.5, 0.5, 0.5], ["Cu", "8c", 0.25, 0.25, 0.25]]}}, "values": {"formation_energy_eV_per_atom": -0.198, "energy_above_hull_meV_per_atom": 10, "cohesive_energy_eV_per_atom": 3.58, "band_gap_eV": 0.0, "states_at_fermi_level_per_eV_per_atom": 0.58, "unenhanced_sommerfeld_coefficient_mJ_per_K2_per_mol_of_atoms": 1.36, "density_g_per_cm3": 5.1, "volume_Å3_per_atom": 15.98, "magnetic_order": "none", "dimensions_of_bonding": 3, "is_polar": false, "nearest_neighbours_Å": {"Mg–Cu": 2.75, "Sc–Cu": 2.75}, "neighbours": {"Sc": "8 Cu at 2.75 Å and 6 Mg at 3.17 Å", "Mg": "8 Cu at 2.75 Å and 6 Sc at 3.17 Å", "Cu": "4 Mg at 2.75 Å, 4 Sc at 2.75 Å and 6 Cu at 3.17 Å"}, "lowest_mixture_of_other_formulas": [{"formula": "ScMgCu4", "space_group": "F-43m", "share_of_atoms": 0.5, "formation_energy_eV_per_atom": -0.226, "structure_is_by_analogy": true}, {"formula": "Sc2MgCu2", "space_group": "P4/mbm", "share_of_atoms": 0.357, "formation_energy_eV_per_atom": -0.224, "structure_is_by_analogy": true}, {"formula": "ScMg4Cu", "space_group": "Cmmm", "share_of_atoms": 0.143, "formation_energy_eV_per_atom": -0.1, "structure_is_by_analogy": true}], "energy_above_that_mixture_meV_per_atom": 10}, "repeats": [{"of": "relaxation and ground state", "report": ["VASP relaxed ScMgCu₂ again in r²SCAN, from our DFT code's structure but with its own starting spins, with VASP's own PAW files and energies of the elements. Our DFT code's values are in brackets.", "It has space group Fm-3m, with a = 6.346 Å (6.348 Å).", "Formation energy: −0.202 eV per atom (−0.198).", "Volume: 15.97 Å³ per atom (15.98).", "Gap: 0.00 eV (0.00)."], "run_times": {"this_calculation": ["The learned potential PET-OMat, finite-difference Hessian to precondition DFT's relaxation (4 atoms): 8 s on 4 vCPUs (Intel Xeon)."]}}], "notes_on_the_results": {"notes": ["The relaxed crystal is itself among the listed phases, one built by analogy with a form of ScCu₂Zn.", "No lower state came from starting with parallel or opposed spins."]}, "run_times": {"relaxation_and_ground_state": ["The learned potential PET-MAD, first guess at the structure, which DFT may not use (4 atoms): 9 s on 4 vCPUs (AMD EPYC).", "Our DFT code, r²SCAN single point, 7 runs: from 5 s (4 atoms, 8×8×8 k-mesh, light settings) to 14 s (8 atoms, 256 k-points, spin-polarised, light settings) on 4 vCPUs (AMD EPYC), summing to 58 s.", "Our DFT code, r²SCAN relaxation, 2 runs (4 atoms): 9 s (8×8×8 k-mesh, 5 steps) and 15 s (15×15×15 k-mesh, 4 steps) on 4 vCPUs (AMD EPYC).", "Our DFT code, r²SCAN single point with band energies (4 atoms, 9×9×9 k-mesh, bands at 132 k-points): 7 s on 4 vCPUs (AMD EPYC).", "Together these used 6.5 vCPU-minutes."]}}